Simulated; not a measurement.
{"material": "amorphous Ni₇₂N₂₈", "nominal_atomic_percent": {"N": 28.0, "Ni": 72.0}, "how_its_cells_were_made": "The learned potential PET-MAD-S 1.6 cooled 6 melts of about 100 atoms (starting temperature 1800 to 2100 K) at 41 to 46 K/ps, with its pressure corrected to DFT's, to 45% of their starting temperature, and then to 300 K in a few ps. VASP, in r²SCAN at one k-point, with collinear spin from a ferromagnetic start, then relaxed each glass's atoms and volume at 0 K. Springs keep nitrogen atoms from pairing while a cell is hot, so a real melt might lose that nitrogen as gas. So fast a quench leaves more disorder than a real glass has, and the composition may really crystallise or unmix.", "cell": "Number 4 of 6. One cell's values scatter about the glass's.", "atoms_in_the_cell": {"N": 28, "Ni": 72}, "structure": {"method": "A learned potential's quench, relaxed in r²SCAN by VASP.", "cubic_cell_side_angstrom": 10.139, "positions_angstrom": {"N": [[3.78, 2.62, 2.2], [1.17, 1.29, 2.46], [7.66, 7.22, 9.42], [7.32, 6.47, 3.71], [0.23, 5.6, 0.45], [8.09, 6.42, 6.8], [0.46, 2.3, 9.29], [3.01, 5.59, 2.72], [5.39, 10.09, 5.41], [0.09, 4.34, 6.37], [4.16, 4.65, 0.05], [7.17, 3.74, 2.56], [6.11, 0.35, 8.83], [2.86, 8.92, 0.88], [2.54, 1.32, 5.19], [6.92, 3.42, 6.12], [7.25, 3.46, 9.43], [8.66, 9.44, 5.16], [6.27, 8.44, 1.62], [4.86, 7.24, 7.63], [9.86, 8.55, 1.01], [1.37, 6.76, 7.35], [9.33, 9.43, 7.94], [0.32, 3.82, 3.39], [8.4, 0.71, 2.43], [3.62, 4.38, 5.96], [3.28, 8.31, 4.85], [0.65, 7.1, 4.08]], "Ni": [[3.57, 7.13, 3.51], [7.43, 3.25, 4.33], [1.3, 5.38, 3.83], [0.66, 3.45, 7.82], [6.22, 0.2, 6.99], [9.06, 6.5, 4.03], [0.76, 8.47, 7.6], [4.9, 8.86, 8.59], [0.07, 8.79, 4.52], [7.03, 5.51, 2.24], [5.32, 3.52, 2.75], [3.6, 2.14, 3.97], [2.72, 9.93, 8.01], [5.99, 4.48, 0.13], [9.7, 0.3, 6.33], [1.9, 3.11, 2.57], [9.97, 9.95, 2.17], [8.52, 0.9, 4.26], [0.42, 3.81, 0.18], [0.42, 7.61, 2.35], [6.44, 1.93, 10.0], [4.44, 8.6, 1.67], [9.93, 3.12, 5.02], [4.68, 5.76, 6.46], [5.22, 3.51, 5.53], [8.66, 6.2, 0.33], [9.06, 8.4, 9.55], [0.32, 0.6, 8.6], [4.1, 1.12, 6.16], [2.6, 4.52, 9.3], [9.63, 2.32, 2.54], [4.37, 9.49, 3.92], [4.37, 5.76, 1.51], [8.32, 4.57, 6.38], [2.34, 2.0, 8.95], [4.77, 1.09, 2.01], [3.13, 7.42, 10.09], [3.02, 7.39, 7.67], [3.49, 0.25, 0.07], [1.05, 1.41, 0.69], [5.93, 1.3, 4.36], [2.26, 9.64, 5.56], [1.86, 5.76, 1.32], [0.97, 1.09, 4.26], [7.96, 0.3, 8.59], [8.12, 3.75, 0.91], [6.0, 7.52, 3.19], [4.01, 2.8, 0.38], [1.92, 5.01, 6.47], [6.27, 7.08, 0.41], [6.91, 9.13, 4.96], [6.9, 9.82, 2.61], [1.91, 7.23, 5.47], [6.91, 6.63, 5.44], [2.35, 9.96, 2.32], [4.65, 1.43, 8.46], [8.75, 2.63, 8.86], [6.22, 9.72, 0.32], [4.67, 5.93, 8.95], [4.71, 8.34, 6.06], [8.48, 8.29, 6.65], [9.78, 4.99, 2.15], [7.13, 1.96, 2.23], [1.62, 1.63, 6.66], [3.57, 4.69, 4.18], [9.92, 6.18, 6.68], [6.32, 3.55, 7.86], [1.22, 9.04, 0.1], [7.94, 2.01, 6.52], [3.53, 3.3, 7.39], [6.69, 6.88, 7.91], [1.04, 6.39, 9.14]]}}, "density": {"method": "The volume that VASP's r²SCAN gave after the learned potential's quench.", "known_error": "Against 31 measured amorphous metals it was 3% high on average, and its root-mean-square error in a change was 9%.", "g_per_cm3": 7.36}}